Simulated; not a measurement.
{"series": "On LiF(100), Al(CH₃)₂L hands one L to one Li atom, and leaves with one of the surface's halogen atoms", "what_changes": "the ligand L", "about": "These values are gathered from the members' own records, and the series may have further members that aren't given here. A pair of members is compared in the methods that have both. The methods disagree on it if two put it in opposite orders, each by more than any stated margin, and it's otherwise too close to tell if one is within that margin. Signs are counted likewise. A percentage is null where the mean size is within the margin. Agreement between methods doesn't show that they're right.", "quantities": [{"quantity": "the largest rise on the whole way from the reactants to the products, any desorption included, in eV", "methods_and_checks": ["A model of a step in thermal atomic layer etching. Materials and reagents are varied systematically, so this pair needn't be a known or workable etch. A star marks what is bound to the surface. Each gas is the one written molecule, though some would condense or form dimers, as those of Al and Ga do strongly. Plane-wave PAW DFT on slabs in the DFT code, with no zero-point terms. A learned potential proposed the structures, r²SCAN+rVV10 converged them, and any other method is a single point on those. This sort missed our check against the temperatures at which chlorosilanes begin to exchange Cl for F on fluoride powders, which tests only an order. Over 14 cases, the path's highest point over the free reagent in r²SCAN+rVV10 put 16 of 22 like pairs (73%) in the measured order, where the mark was 75% and chance gives 50%. No other reagent or sort of surface was tested. Si(CH₃)₄, which doesn't react, lay above SiCl₄ on 5 of the 5 fluorides that have both values, where the mark was 5 of 6. No single step's measured barrier was found. RPBE has no dispersion term, so can put a state that dispersion binds, as it does a large adsorbed molecule, far too high. The methods' agreement is therefore also counted without it. A search with twice the effort and another seed led DFT to a highest saddle or a product over 0.1 eV lower in 8 of 28 repeated cases (by up to 1.19 eV), and to another sort of outcome in 3. On bare oxides alone, it found a lower one in 4 of 7. "], "members": [{"member": "CH₃", "note": "F* + Al(CH₃)₃ → CH₃* + AlF(CH₃)₂. Al goes to a bridging F that isn't bonded to that Li atom. Once the gas had left, the ligand moved to another atom. The path was followed only to where the leaving halogen is still bonded to the surface, so a saddle may follow, and the rise may be larger. No saddle was found on its path. Its own record lists a doubt.", "r²SCAN+rVV10": 2.71, "HSE06-D3(BJ)": 2.83, "rev-vdW-DF2": 2.44, "RPBE": 1.73, "ωB97M-V": 2.6}, {"member": "Cl", "note": "F* + AlCl(CH₃)₂ → Cl* + AlF(CH₃)₂. Al goes to a bridging F of the same Li atom. No saddle was found on its path.", "r²SCAN+rVV10": 1.52, "HSE06-D3(BJ)": 1.6, "rev-vdW-DF2": 1.31, "RPBE": 0.7, "ωB97M-V": 1.42}, {"member": "H", "note": "F* + AlH(CH₃)₂ → H* + AlF(CH₃)₂. Al goes to a bridging F that isn't bonded to that Li atom. Once the gas had left, the ligand moved to another atom. The path was followed only to where the leaving halogen is still bonded to the surface, so a saddle may follow, and the rise may be larger. No saddle was found on its path. Its own record lists a doubt.", "r²SCAN+rVV10": 2.07, "HSE06-D3(BJ)": 2.18, "rev-vdW-DF2": 1.77, "RPBE": 1.04, "ωB97M-V": 1.93}, {"member": "OCH₃", "note": "F* + Al(CH₃)₂(OCH₃) → OCH₃* + AlF(CH₃)₂. Al goes to a bridging F that isn't bonded to that Li atom. In r²SCAN+rVV10 this path's own products lie 0.6 eV above the saddle. Its own record lists a doubt.", "r²SCAN+rVV10": 1.99, "HSE06-D3(BJ)": 2.07, "rev-vdW-DF2": 1.71, "RPBE": 1.45, "ωB97M-V": 1.9}], "agreement": {"margin": 0.03, "all methods but RPBE": {"on_each_member's_sign": {"agree": 4, "disagree": 0}, "on_each_pair's_order": {"agree": 5, "disagree": 0, "too_close_to_tell": 1}}, "all methods": {"on_each_member's_sign": {"agree": 4, "disagree": 0}, "on_each_pair's_order": {"agree": 5, "disagree": 1}}, "HSE06-D3(BJ) against r²SCAN+rVV10": {"on_each_member's_sign": {"agree": 4, "disagree": 0}, "on_each_pair's_order": {"agree": 6, "disagree": 0}, "mean_difference": 0.0975, "mean_absolute_difference_as_percent_of_the_mean_size": 4.7, "mean_absolute_difference_in_changes_between_members_as_percent_of_their_mean_size": 4.1}, "rev-vdW-DF2 against r²SCAN+rVV10": {"on_each_member's_sign": {"agree": 4, "disagree": 0}, "on_each_pair's_order": {"agree": 6, "disagree": 0}, "mean_difference": -0.265, "mean_absolute_difference_as_percent_of_the_mean_size": 12.8, "mean_absolute_difference_in_changes_between_members_as_percent_of_their_mean_size": 7.7}, "ωB97M-V against r²SCAN+rVV10": {"on_each_member's_sign": {"agree": 4, "disagree": 0}, "on_each_pair's_order": {"agree": 5, "disagree": 0, "too_close_to_tell": 1}, "mean_difference": -0.11, "mean_absolute_difference_as_percent_of_the_mean_size": 5.3, "mean_absolute_difference_in_changes_between_members_as_percent_of_their_mean_size": 4.4}, "RPBE against r²SCAN+rVV10": {"on_each_member's_sign": {"agree": 4, "disagree": 0}, "on_each_pair's_order": {"agree": 5, "disagree": 1}, "mean_difference": -0.843, "mean_absolute_difference_as_percent_of_the_mean_size": 40.7, "mean_absolute_difference_in_changes_between_members_as_percent_of_their_mean_size": 44.7}}}, {"quantity": "the adsorption energy, in eV", "methods_and_checks": ["A model of a step in thermal atomic layer etching. Materials and reagents are varied systematically, so this pair needn't be a known or workable etch. A star marks what is bound to the surface. Each gas is the one written molecule, though some would condense or form dimers, as those of Al and Ga do strongly. Plane-wave PAW DFT on slabs in the DFT code, with no zero-point terms. A learned potential proposed the structures, r²SCAN+rVV10 converged them, and any other method is a single point on those. This sort missed our check against the temperatures at which chlorosilanes begin to exchange Cl for F on fluoride powders, which tests only an order. Over 14 cases, the path's highest point over the free reagent in r²SCAN+rVV10 put 16 of 22 like pairs (73%) in the measured order, where the mark was 75% and chance gives 50%. No other reagent or sort of surface was tested. Si(CH₃)₄, which doesn't react, lay above SiCl₄ on 5 of the 5 fluorides that have both values, where the mark was 5 of 6. No single step's measured barrier was found. RPBE has no dispersion term, so can put a state that dispersion binds, as it does a large adsorbed molecule, far too high. The methods' agreement is therefore also counted without it. A search with twice the effort and another seed led DFT to a highest saddle or a product over 0.1 eV lower in 8 of 28 repeated cases (by up to 1.19 eV), and to another sort of outcome in 3. On bare oxides alone, it found a lower one in 4 of 7. "], "members": [{"member": "CH₃", "note": "F* + Al(CH₃)₃ → CH₃* + AlF(CH₃)₂. The gas is bound as an adduct, by its Al to the surface's F. Once the gas had left, the ligand moved to another atom. Its own record lists a doubt.", "r²SCAN+rVV10": -1.23, "HSE06-D3(BJ)": -1.41, "rev-vdW-DF2": -0.97, "RPBE": -0.18, "ωB97M-V": -1.15}, {"member": "Cl", "note": "F* + AlCl(CH₃)₂ → Cl* + AlF(CH₃)₂. The gas is bound as an adduct, by its Al to the surface's F.", "r²SCAN+rVV10": -1.44, "HSE06-D3(BJ)": -1.65, "rev-vdW-DF2": -1.19, "RPBE": -0.46, "ωB97M-V": -1.38}, {"member": "H", "note": "F* + AlH(CH₃)₂ → H* + AlF(CH₃)₂. The gas is bound as an adduct, by its Al to the surface's F. Once the gas had left, the ligand moved to another atom. Its own record lists a doubt.", "r²SCAN+rVV10": -1.36, "HSE06-D3(BJ)": -1.52, "rev-vdW-DF2": -1.1, "RPBE": -0.44, "ωB97M-V": -1.28}, {"member": "OCH₃", "note": "F* + Al(CH₃)₂(OCH₃) → OCH₃* + AlF(CH₃)₂. The gas is bound as an adduct, by its Al to the surface's F. Its own record lists a doubt.", "r²SCAN+rVV10": -1.57, "HSE06-D3(BJ)": -1.76, "rev-vdW-DF2": -1.27, "RPBE": -0.41, "ωB97M-V": -1.49}], "agreement": {"margin": 0.03, "all methods but RPBE": {"on_each_member's_sign": {"agree": 4, "disagree": 0}, "on_each_pair's_order": {"agree": 6, "disagree": 0}}, "all methods": {"on_each_member's_sign": {"agree": 4, "disagree": 0}, "on_each_pair's_order": {"agree": 3, "disagree": 1, "too_close_to_tell": 2}}, "HSE06-D3(BJ) against r²SCAN+rVV10": {"on_each_member's_sign": {"agree": 4, "disagree": 0}, "on_each_pair's_order": {"agree": 6, "disagree": 0}, "mean_difference": -0.185, "mean_absolute_difference_as_percent_of_the_mean_size": 13.2, "mean_absolute_difference_in_changes_between_members_as_percent_of_their_mean_size": 14.5}, "rev-vdW-DF2 against r²SCAN+rVV10": {"on_each_member's_sign": {"agree": 4, "disagree": 0}, "on_each_pair's_order": {"agree": 6, "disagree": 0}, "mean_difference": 0.268, "mean_absolute_difference_as_percent_of_the_mean_size": 19.1, "mean_absolute_difference_in_changes_between_members_as_percent_of_their_mean_size": 13.6}, "ωB97M-V against r²SCAN+rVV10": {"on_each_member's_sign": {"agree": 4, "disagree": 0}, "on_each_pair's_order": {"agree": 6, "disagree": 0}, "mean_difference": 0.075, "mean_absolute_difference_as_percent_of_the_mean_size": 5.4, "mean_absolute_difference_in_changes_between_members_as_percent_of_their_mean_size": 5.5}, "RPBE against r²SCAN+rVV10": {"on_each_member's_sign": {"agree": 4, "disagree": 0}, "on_each_pair's_order": {"agree": 3, "disagree": 1, "too_close_to_tell": 2}, "mean_difference": 1.03, "mean_absolute_difference_as_percent_of_the_mean_size": 73.4, "mean_absolute_difference_in_changes_between_members_as_percent_of_their_mean_size": 71.8}}}, {"quantity": "the reaction energy, in eV", "methods_and_checks": ["A model of a step in thermal atomic layer etching. Materials and reagents are varied systematically, so this pair needn't be a known or workable etch. A star marks what is bound to the surface. Each gas is the one written molecule, though some would condense or form dimers, as those of Al and Ga do strongly. Plane-wave PAW DFT on slabs in the DFT code, with no zero-point terms. A learned potential proposed the structures, r²SCAN+rVV10 converged them, and any other method is a single point on those. This sort missed our check against the temperatures at which chlorosilanes begin to exchange Cl for F on fluoride powders, which tests only an order. Over 14 cases, the path's highest point over the free reagent in r²SCAN+rVV10 put 16 of 22 like pairs (73%) in the measured order, where the mark was 75% and chance gives 50%. No other reagent or sort of surface was tested. Si(CH₃)₄, which doesn't react, lay above SiCl₄ on 5 of the 5 fluorides that have both values, where the mark was 5 of 6. No single step's measured barrier was found. RPBE has no dispersion term, so can put a state that dispersion binds, as it does a large adsorbed molecule, far too high. The methods' agreement is therefore also counted without it. A search with twice the effort and another seed led DFT to a highest saddle or a product over 0.1 eV lower in 8 of 28 repeated cases (by up to 1.19 eV), and to another sort of outcome in 3. On bare oxides alone, it found a lower one in 4 of 7. "], "members": [{"member": "CH₃", "note": "F* + Al(CH₃)₃ → CH₃* + AlF(CH₃)₂. Once the gas had left, the ligand moved to another atom. Its own record lists a doubt.", "r²SCAN+rVV10": 1.48, "HSE06-D3(BJ)": 1.42, "rev-vdW-DF2": 1.48, "RPBE": 1.55, "ωB97M-V": 1.45}, {"member": "Cl", "note": "F* + AlCl(CH₃)₂ → Cl* + AlF(CH₃)₂.", "r²SCAN+rVV10": 0.08, "HSE06-D3(BJ)": -0.05, "rev-vdW-DF2": 0.12, "RPBE": 0.24, "ωB97M-V": 0.04}, {"member": "H", "note": "F* + AlH(CH₃)₂ → H* + AlF(CH₃)₂. Once the gas had left, the ligand moved to another atom. Its own record lists a doubt.", "r²SCAN+rVV10": 0.71, "HSE06-D3(BJ)": 0.66, "rev-vdW-DF2": 0.67, "RPBE": 0.59, "ωB97M-V": 0.66}, {"member": "OCH₃", "note": "F* + Al(CH₃)₂(OCH₃) → OCH₃* + AlF(CH₃)₂. Its own record lists a doubt.", "r²SCAN+rVV10": 0.42, "HSE06-D3(BJ)": 0.31, "rev-vdW-DF2": 0.44, "RPBE": 0.62, "ωB97M-V": 0.41}], "agreement": {"margin": 0.03, "all methods but RPBE": {"on_each_member's_sign": {"agree": 3, "disagree": 1}, "on_each_pair's_order": {"agree": 6, "disagree": 0}}, "all methods": {"on_each_member's_sign": {"agree": 3, "disagree": 1}, "on_each_pair's_order": {"agree": 5, "disagree": 0, "too_close_to_tell": 1}}, "HSE06-D3(BJ) against r²SCAN+rVV10": {"on_each_member's_sign": {"agree": 3, "disagree": 1}, "on_each_pair's_order": {"agree": 6, "disagree": 0}, "mean_difference": -0.0875, "mean_absolute_difference_as_percent_of_the_mean_size": 13.0, "mean_absolute_difference_in_changes_between_members_as_percent_of_their_mean_size": 6.5}, "rev-vdW-DF2 against r²SCAN+rVV10": {"on_each_member's_sign": {"agree": 4, "disagree": 0}, "on_each_pair's_order": {"agree": 6, "disagree": 0}, "mean_difference": 0.005, "mean_absolute_difference_as_percent_of_the_mean_size": 3.7, "mean_absolute_difference_in_changes_between_members_as_percent_of_their_mean_size": 5.8}, "ωB97M-V against r²SCAN+rVV10": {"on_each_member's_sign": {"agree": 4, "disagree": 0}, "on_each_pair's_order": {"agree": 6, "disagree": 0}, "mean_difference": -0.0325, "mean_absolute_difference_as_percent_of_the_mean_size": 4.8, "mean_absolute_difference_in_changes_between_members_as_percent_of_their_mean_size": 2.9}, "RPBE against r²SCAN+rVV10": {"on_each_member's_sign": {"agree": 4, "disagree": 0}, "on_each_pair's_order": {"agree": 5, "disagree": 0, "too_close_to_tell": 1}, "mean_difference": 0.0775, "mean_absolute_difference_as_percent_of_the_mean_size": 20.4, "mean_absolute_difference_in_changes_between_members_as_percent_of_their_mean_size": 23.4}}}]}